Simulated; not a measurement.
{"formula": "Na2MnGe2S6", "space_group": "Cc", "property": "electric field gradients and quadrupole couplings", "method": {"name": "r²SCAN", "program": "dft", "known_error": "In our tests on 74 crystals, none a known magnet or with a U, 83 quadrupole couplings lay typically 10% from the measured ones, but small ones can be far off, and in four salts with nearly degenerate d orbitals Fe's Mössbauer splittings were mostly 1.6 to 3 times too large."}, "notes": ["The gradients are for atoms at rest. Vzz is the tensor's principal value of largest size. A coupling is the size of eQVzz/h, for the isotope's tabulated quadrupole moment Q (Stone, IAEA, INDC(NDS)-0833, 2021). A site's number counts its element's sites in the structure's order.", "The gradients are those of the magnetic state, whose order, uneven filling of the orbitals or slight distortion can give a site a gradient or an asymmetry that the structure's symmetry forbids. Where it makes a site's atoms differ, the largest is given. An NQR line leaves out the hyperfine field of that order, which would split it.", "The remaining notes are on the crystal's structure and ground state.", "r²SCAN can choose the wrong magnetic order, or give one to a crystal that really has none."], "caution": "Some of these results are doubtful; see the notes after them.", "structure": {"cell": {"a": 7.301, "b": 12.51, "c": 11.58, "beta": 99.36}, "sites": [["Na", "4a", 0, 0.0064, 0], ["Na", "4a", 0.1147, 0.3005, 0.6343], ["Mn", "4a", 0.1729, 0.2476, 0.2906], ["Ge", "4a", 0.0462, 0.3594, 0.0129], ["Ge", "4a", 0.3691, 0.0229, 0.764], ["S", "4a", 0.1089, 0.059, 0.2761], ["S", "4a", 0.1269, 0.4319, 0.8497], ["S", "4a", 0.3033, 0.3364, 0.1356], ["S", "4a", 0.3675, 0.2813, 0.4766], ["S", "4a", 0.3684, 0.1898, 0.8134], ["S", "4a", 0.3942, 0.0022, 0.0733]], "relaxed_in": "r²SCAN", "starting_structure": "a guess, made by putting other elements into another crystal's structure, and relaxing or resizing it with learned potentials"}, "values": {"sites": {"Na1": {"Vzz_1e21_V_per_m2": 0.25, "asymmetry": 0.62, "Vzz_axis": "at 51° to its shortest bond (to S)", "isotope": "23Na", "quadrupole_coupling_size_MHz": 0.638, "highest_NQR_line_MHz": 0.339}, "Na2": {"Vzz_1e21_V_per_m2": 0.52, "asymmetry": 0.71, "Vzz_axis": "at 88° to its shortest bond (to S)", "isotope": "23Na", "quadrupole_coupling_size_MHz": 1.31, "highest_NQR_line_MHz": 0.707}, "Mn": {"Vzz_1e21_V_per_m2": -1.2, "asymmetry": 0.64, "isotope": "55Mn", "quadrupole_coupling_size_MHz": 9.54, "highest_NQR_line_MHz": 2.68}, "Ge1": {"Vzz_1e21_V_per_m2": 5.67, "asymmetry": 0.92, "isotope": "73Ge", "quadrupole_coupling_size_MHz": 26.9, "highest_NQR_line_MHz": 4.16}, "Ge2": {"Vzz_1e21_V_per_m2": -7.32, "asymmetry": 0.71, "isotope": "73Ge", "quadrupole_coupling_size_MHz": 34.7, "highest_NQR_line_MHz": 5.54}, "S1": {"Vzz_1e21_V_per_m2": 15.6, "asymmetry": 0.24, "isotope": "33S", "quadrupole_coupling_size_MHz": 26.2, "highest_NQR_line_MHz": 13.2}, "S2": {"Vzz_1e21_V_per_m2": -15.6, "asymmetry": 0.6, "isotope": "33S", "quadrupole_coupling_size_MHz": 26.3, "highest_NQR_line_MHz": 13.9}, "S3": {"Vzz_1e21_V_per_m2": 15.4, "asymmetry": 0.51, "isotope": "33S", "quadrupole_coupling_size_MHz": 25.9, "highest_NQR_line_MHz": 13.5}, "S4": {"Vzz_1e21_V_per_m2": 15.9, "asymmetry": 0.28, "isotope": "33S", "quadrupole_coupling_size_MHz": 26.7, "highest_NQR_line_MHz": 13.5}, "S5": {"Vzz_1e21_V_per_m2": 15.8, "asymmetry": 0.3, "isotope": "33S", "quadrupole_coupling_size_MHz": 26.5, "highest_NQR_line_MHz": 13.4}, "S6": {"Vzz_1e21_V_per_m2": -14.7, "asymmetry": 0.69, "isotope": "33S", "quadrupole_coupling_size_MHz": 24.7, "highest_NQR_line_MHz": 13.3}}}, "ground_state": {"method": "r²SCAN", "program": "dft", "energy_above_hull_meV_per_atom": 1, "magnetic_order": "antiferromagnetic"}, "notes_on_the_results": {"notes": ["Where the asymmetry is near 1, Vzz's sign and axis say little.", "The remaining notes are on the crystal's structure and ground state.", "Without a U, the gap in r²SCAN of a compound with moments on an open d shell can be several times too narrow."]}, "run_times": {"this_property": ["r²SCAN single point with electric field gradients (44 atoms, 48 k-points, spin-polarised): 2.1 min on 16 vCPUs (Intel Xeon)."]}}